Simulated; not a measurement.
{"formula": "Ba2SrO3", "space_group": "Immm", "property": "surface energy and band edges", "of": {"face": "(1 0 3)", "termination": "O, with Ba2SrO at 0.10 Å beneath it as cut"}, "method": {"name": "r²SCAN on a slab, with HSE06 for the band edges that are marked so", "program": "dft", "known_error": "In our tests on ten faces, ionisation energies were on average 0.4 eV off in HSE06 and 0.8 in r²SCAN, and up to 1.1 and 1.7 too low (MgO), and seven faces' affinities 0.3 and 0.4 eV off on average, and up to 0.9 and 1.2; the surface energy is untested."}, "notes": ["The band edges are the crystal's own, and leave out the face's states in the gap.", "The cut breaks 9.1 Ba–O (2.70 to 2.83 Å) and 4.5 Sr–O (2.61 Å) bonds per nm², for the two new faces together.", "The slab is bare and stoichiometric. A learned potential (PET-OMat) chose its cut and starting positions, from which r²SCAN relaxed it, with its middle held. A reconstruction may have been missed.", "The remaining notes are on the crystal's structure and ground state.", "The gap in r²SCAN is typically 20 to 30% too narrow, by our tests."], "values": {"surface_energy_J_per_m2": 0.45, "ionisation_energy_eV": 3.34, "electron_affinity_eV": 0.77, "ionisation_energy_hse06_eV": 3.95, "electron_affinity_hse06_eV": 0.41, "filled_surface_states_above_valence_top_eV": 0.12, "tensile_surface_stress_averaged_over_directions_N_per_m": 1.5, "outer_atoms_move_out_from_slab_middle_A": {"O": -0.2}}, "structure": {"cell": {"a": 3.813, "b": 5.417, "c": 11.556}, "sites": [["Ba", "4i", 0, 0, 0.3346], ["Sr", "2a", 0, 0, 0], ["O", "2d", 0.5, 0, 0.5], ["O", "4j", 0.5, 0, 0.154]], "relaxed_in": "r²SCAN", "starting_structure": "a calculated one from the Alexandria database", "slab": {"atoms": 42, "thickness_A": 19.0, "surface_cell": {"a": 5.42, "b": 8.57, "gamma": 108.4}}}, "ground_state": {"method": "r²SCAN", "program": "dft", "energy_above_hull_meV_per_atom": 21, "magnetic_order": "none"}, "run_times": {"this_property": ["The learned potential PET-OMat, first guess at the structure, which DFT may not use (6 atoms): 8 s on 4 vCPUs (AMD EPYC).", "The learned potential PET-OMat, screening and relaxations of candidate slabs, 3 runs (at most 128 atoms): from 41 s (1 face) to 3.2 min (14 faces) on 16 vCPUs, summing to 4.6 min.", "r²SCAN relaxation in a fixed cell, 7 runs (cell with vacuum): from 14 s (24 atoms, 15 k-points, 5 steps) to 27 s (42 atoms, 9 k-points, 4 steps) on 16 vCPUs, summing to 2.1 min.", "r²SCAN relaxation in a fixed cell (18 atoms, 15 k-points, cell with vacuum, 5 steps): 21 s on 4 vCPUs (AMD EPYC).", "r²SCAN single point, 5 runs (cell with vacuum): from 17 s (30 atoms, 16 k-points) to 25 s (48 atoms, 12 k-points) on 16 vCPUs (AMD EPYC), summing to 1.7 min.", "r²SCAN single point, 11 runs: from 6 s (6 atoms, 144 k-points) to 29 s (24 atoms, 16 k-points, cell with vacuum) on 4 vCPUs (AMD EPYC), summing to 2.9 min.", "r²SCAN single point with band energies, 4 runs (cell with vacuum): from 25 s (24 atoms, 24 k-points, bands at 33 k-points) to 61 s (48 atoms, 12 k-points, bands at 22 k-points) on 16 vCPUs (AMD EPYC), summing to 2.6 min.", "r²SCAN single point with band energies (6 atoms, 72 k-points, bands at 1 k-point): 7 s on 4 vCPUs (AMD EPYC).", "HSE06 single point (6 atoms, 72 k-points): 8 s on 16 vCPUs (AMD EPYC).", "HSE06 single point, 4 runs (cell with vacuum): from 83 s (18 atoms, 12 k-points) to 8.6 min (36 atoms, 6 k-points) on 16 vCPUs (AMD EPYC), summing to 21 min.", "Together these used 8.9 vCPU-hours.", "These runs were for 4 cuts of its faces together."]}}